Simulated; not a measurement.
{"formula": "Y6Ge3S14", "space_group": "P3", "property": "vacancy", "of": {"defect": "S vacancy", "site": ["S", "3d", 0.0896, 0.2351, 0.2494], "charge": 0}, "method": {"name": "r²SCAN supercell, relaxed in a fixed cell", "program": "dft", "known_error": "In 25 pure metals the vacancy's energy was 0.3 eV from the measured one on average and up to 1.1 eV off, and five vacancies other than O's in compounds with a gap were 0.2 to 1.1 eV too low; no alloy or metallic compound was checked, and of magnetic compounds only two oxides, whose O vacancies were 0.3 and 0.9 eV too high."}, "notes": ["It is in a supercell of 69 atoms that repeats every 11.5 Å.", "In the compound the chemical potential of S is at most its element's, and wherever it is lower, the vacancy costs less by as much.", "Only the neutral defect was calculated, though in a crystal with a gap a charged one may cost less.", "An element's sites are numbered in the order in which the structure lists them.", "The remaining notes are on the crystal's structure and ground state.", "The gap in r²SCAN is typically 20 to 30% too narrow, by our tests."], "structure": {"cell": {"a": 9.822, "c": 5.906}, "sites": [["Y", "3d", 0.0256, 0.4714, 0], ["Y", "3d", 0.3034, 0.193, 0.5149], ["Ge", "1a", 0, 0, 0.0908], ["Ge", "1b", "1/3", "2/3", 0.5789], ["Ge", "1c", "2/3", "1/3", 0.2234], ["S", "1a", 0, 0, 0.7177], ["S", "1b", "1/3", "2/3", 0.2072], ["S", "3d", 0.0896, 0.2351, 0.2494], ["S", "3d", 0.1889, 0.7569, 0.7404], ["S", "3d", 0.4047, 0.2293, 0.9513], ["S", "3d", 0.515, 0.0786, 0.4466]], "relaxed_in": "r²SCAN", "starting_structure": "a calculated one from the Alexandria database"}, "values": {"formation_energy_with_its_atom_put_in_its_element_eV": 1.87, "the_same_with_no_atom_moved_eV": 2.78, "element_as": "orthorhombic S₈ (space group Fddd)", "change_of_net_moment_muB": 0.0}, "ground_state": {"method": "r²SCAN", "program": "dft", "energy_above_hull_meV_per_atom": 27, "magnetic_order": "none"}, "notes_on_the_results": {"notes": ["Of the sites that DFT relaxed, the cheapest is S3.", "Relaxing moves the nearest atom, Ge, by 0.46 Å inwards.", "The crystal's gap in r²SCAN is 1.51 eV, and the vacancy leaves no level deep in it, and no free electrons or holes. Its filled levels lie in the valence band or near it, so any electrons that it frees lie that low, which doesn't rule out a deep donor.", "A learned potential (PET-OMat) gave DFT its first guesses, and found no other low minimum by pushing the atoms around this vacancy. From the undistorted crystal, DFT reached the same energy. Also relaxed: S2, 0.03 eV higher (its largest move is Ge's 0.46 Å); S4, 0.03 eV higher (its largest move is Ge's 0.40 Å); S1, 0.19 eV higher (its largest move is Ge's 0.42 Å); S5 from its first guess, 1.22 eV higher; S6, 1.52 eV higher; S5 from the undistorted crystal, 1.62 eV higher."]}, "run_times": {"this_property": ["The learned potential PET-OMat, relaxations of a supercell with a vacancy (68 atoms, 6 defect positions): 52 s on 16 vCPUs (Intel Xeon).", "r²SCAN relaxation in a fixed cell, 12 runs (2×2×2 k-mesh): from 15 s (68 atoms, 6 steps) to 66 s (68 atoms, 12 steps) on 16 vCPUs (AMD EPYC), summing to 6.9 min.", "r²SCAN single point, 32 runs: from 13 s (23 atoms, 81 k-points) to 60 s (68 atoms, 2×2×2 k-mesh, spin-polarised) on 16 vCPUs (AMD EPYC), summing to 17 min.", "r²SCAN single point (23 atoms, 24 k-points): 11 s on 4 vCPUs (AMD EPYC).", "Together these used 6.5 vCPU-hours.", "Its runs, timed or not, include those on the perfect crystal, but not any shared ones behind its element's energy."]}}